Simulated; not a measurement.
{"material": "amorphous Ni₅₅Mo₄₅", "nominal_atomic_percent": {"Mo": 45.0, "Ni": 55.0}, "how_its_cells_were_made": "The learned potential PET-MAD-S 1.6 cooled 6 melts of about 100 atoms (starting temperature 1800 to 2000 K) at 14 to 140 K/ps, with its pressure corrected to DFT's, to 45% of their starting temperature, and then to 300 K in a few ps. VASP, in r²SCAN at one k-point, without spin, then relaxed each glass's atoms and volume at 0 K. So fast a quench leaves more disorder than a real glass has, and the composition may really crystallise or unmix.", "cell": "Number 2 of 6. One cell's values scatter about the glass's.", "atoms_in_the_cell": {"Mo": 45, "Ni": 55}, "structure": {"method": "A learned potential's quench, relaxed in r²SCAN by VASP.", "cubic_cell_side_angstrom": 10.891, "positions_angstrom": {"Mo": [[7.13, 8.39, 1.16], [1.01, 4.17, 3.52], [5.69, 5.69, 5.25], [9.46, 4.6, 2.07], [8.51, 1.83, 0.87], [6.15, 5.41, 7.7], [10.58, 5.15, 10.08], [7.09, 3.2, 5.84], [9.09, 3.49, 7.85], [5.8, 8.96, 5.51], [3.49, 6.08, 6.71], [9.86, 10.59, 10.07], [4.86, 9.35, 3.09], [1.27, 9.77, 9.84], [10.04, 8.14, 0.61], [7.96, 3.92, 10.3], [1.08, 8.68, 4.55], [3.22, 8.9, 6.02], [0.16, 2.01, 5.31], [3.52, 3.37, 2.06], [1.73, 1.65, 9.6], [6.47, 6.44, 10.01], [4.56, 3.3, 6.16], [10.22, 6.09, 4.62], [1.01, 9.42, 1.69], [2.91, 0.68, 1.16], [6.0, 3.23, 8.82], [1.44, 7.0, 0.01], [7.13, 10.04, 8.11], [1.44, 4.38, 6.08], [0.57, 3.49, 0.97], [5.91, 2.51, 1.11], [4.18, 0.53, 5.73], [6.79, 5.07, 1.65], [5.95, 0.93, 9.8], [3.46, 4.03, 8.38], [0.25, 0.95, 1.02], [7.74, 2.54, 3.28], [3.29, 8.81, 0.36], [7.98, 7.44, 4.92], [5.57, 8.91, 9.9], [10.65, 7.66, 8.74], [3.89, 6.49, 9.67], [10.84, 0.99, 7.78], [4.64, 1.22, 3.17]], "Ni": [[2.34, 4.49, 10.54], [8.6, 6.27, 0.26], [5.2, 7.71, 7.67], [9.46, 9.74, 7.83], [10.16, 2.41, 9.89], [10.44, 5.54, 7.22], [8.13, 9.76, 5.8], [8.59, 5.97, 8.72], [2.8, 8.32, 8.44], [0.76, 3.62, 8.42], [1.75, 0.18, 5.5], [4.8, 4.67, 0.09], [2.12, 2.17, 7.0], [3.45, 4.62, 4.4], [1.65, 5.91, 8.56], [8.26, 5.43, 6.34], [1.91, 6.38, 4.35], [1.63, 1.76, 2.89], [10.15, 2.3, 2.97], [2.29, 5.56, 1.88], [6.97, 0.35, 2.25], [0.19, 0.01, 3.49], [0.31, 6.89, 2.48], [4.97, 7.18, 1.11], [2.77, 2.4, 4.72], [1.23, 7.09, 6.51], [9.22, 10.28, 1.81], [6.55, 0.53, 4.74], [6.26, 7.2, 3.23], [7.44, 9.34, 3.47], [3.89, 2.5, 10.47], [10.34, 10.43, 5.67], [5.18, 10.58, 0.92], [7.6, 10.4, 10.82], [4.74, 10.08, 7.76], [4.1, 7.27, 4.38], [5.6, 3.69, 3.63], [7.72, 5.07, 3.97], [6.24, 1.2, 7.11], [8.27, 8.31, 9.63], [9.92, 8.0, 6.25], [8.66, 6.93, 2.55], [9.5, 3.75, 5.02], [8.85, 0.46, 4.0], [0.86, 9.32, 7.2], [4.12, 1.59, 8.15], [3.69, 10.83, 9.87], [2.74, 7.84, 2.56], [2.46, 10.83, 7.8], [7.65, 7.7, 7.33], [2.71, 10.3, 3.47], [8.62, 1.28, 6.38], [8.21, 1.38, 8.88], [9.79, 8.76, 3.63], [4.53, 5.61, 2.65]]}}, "density": {"method": "The volume that VASP's r²SCAN gave after the learned potential's quench.", "known_error": "Against 31 measured amorphous metals it was 3% high on average, and its root-mean-square error in a change was 9%.", "g_per_cm3": 9.7}, "resistivity": {"method": "Calculated by the Kubo–Greenwood formula, in r²SCAN without spin, by our plane-wave PAW DFT code, at 500 eV on a shifted 3×3×3 mesh. The formula's delta function is broadened to a half-width of 0.1 eV at 1/e of its height. The conductivity is averaged over the axes. The structure is VASP's relaxed one, with no thermal motion, so the temperature enters only by the Fermi function. Spin–orbit coupling, localisation beyond the cell, and a real sample's impurities, voids and surfaces are left out.", "known_error": "It narrowly missed our bar on 93 measured amorphous metals with under 40% of Mn, Fe and Co. It was about 10% low on average, and the root-mean-square error of the logarithm was 26% (32% among films), against 53% for one constant. By a split made afterwards, the 71 that are based on transition metals give 21% against 28%, with 83% of clearly different pairs in the right order, where our bar is 85%. All ten that measure over 300 µΩ cm came out at 0.4 to 0.7 of that. Only one of the 93 held nitrogen, and none was a boride or phosphide of an early transition metal.", "at_300_k_microohm_cm": 117.0, "at_other_broadenings_microohm_cm": {"0.05 eV": 115.0, "0.2 eV": 116.0, "0.4 eV": 114.0}, "notes_on_the_results": {"cautions": ["Among the checked alloys that were calculated at 100 to 200 µΩ cm, one constant did as well as this method (22%), so a small difference from another such alloy may not be real."]}}, "density_of_states": {"method": "Our sums over the same levels, in r²SCAN without spin, by our plane-wave PAW DFT code, each broadened by exp(−x²/s²) with s = 0.15 eV, and counting both spins.", "known_error": "It wasn't checked against measurements. A measured Sommerfeld coefficient is larger than the bare one, by the electrons' coupling to vibrations and spins.", "at_the_fermi_level_per_ev_and_atom": 0.96}, "run_times": ["r²SCAN ground state and Kubo–Greenwood sums in our DFT code (100 atoms): 280 s on 16 vCPUs (AMD EPYC)."]}